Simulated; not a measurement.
{"formula": "Pb2(CO3)F2", "space_group": "Pbcn", "property": "lattice thermal conductivity", "of": {"temperature_K": 600}, "method": {"name": "the phonons' Boltzmann equation with three-phonon, four-phonon and isotope scattering, and wave-like tunnelling between branches, on forces from r²SCAN", "program": "The DFT code, phono3py 4.13 and FourPhonon 1.3, with our own scripts for the force constants", "known_error": "In our tests near 300 K, some in PBEsol, crystals that were too anharmonic for this method or had imaginary modes came out at 0.3 to 4 times the measured value."}, "notes": ["The crystal is taken as perfectly ordered, and any mixing of its elements on one kind of site, as in a solid solution, would usually lower the conductivity, and greatly if their masses differ widely.", "Wavevectors q are in the reciprocal axes of the conventional cell.", "The vibrations are calculated without spin–orbit coupling, which can shift them with such heavy atoms.", "The remaining notes are on the crystal's structure and ground state.", "The gap in r²SCAN is typically 20 to 30% too narrow, by our tests.", "With spin–orbit coupling a gap in r²SCAN is usually too narrow, so it needn't be nearer the real one than the gap without."], "caution": "Some of these results are doubtful; see the notes after them.", "structure": {"cell": {"a": 8.074, "b": 8.341, "c": 6.83}, "sites": [["Pb", "8d", 0.1841, 0.1581, 0.0522], ["C", "4c", 0, 0.5188, 0.25], ["O", "4c", 0, 0.6731, 0.25], ["O", "8d", 0.1302, 0.4417, 0.1943], ["F", "8d", 0.1124, 0.1123, 0.3988]], "relaxed_in": "r²SCAN", "starting_structure": "a calculated one from the Materials Project"}, "values": {"conductivity_W_per_m_K": null}, "ground_state": {"method": "r²SCAN", "program": "dft", "energy_above_hull_meV_per_atom": 0, "magnetic_order": "none"}, "notes_on_the_results": {"notes": ["The conductivity isn't settled, since at 600 K the calculated widths of its phonons are on average 56.8% of their frequencies, counting none as over 100%, and we trust this perturbation theory only up to 8%. Without four-phonon scattering, whose calculated rates are unsure once they are so high, the mean width would be 18.6%. The fitted force constants give no imaginary phonon.", "The solution itself came to 0.73 W/(m K), as a mean over directions. That and the figures below may be far off, and count as no values. In our tests, crystals that were too anharmonic mostly came out at 0.4 to 0.9 times their measured conductivities, but CuI at 4 times. The force constants were fitted to the forces in 46 randomly displaced supercells, with Born charges found by perturbation theory with r²SCAN.", "By direction, the solution came to 0.85 W/(m K) along a, 0.85 along b and 0.48 along c.", "The heat capacity is 2.58 MJ/(m³ K). In displacements as large as classical thermal motion's, the cubic forces are 21% of the harmonic ones. The strongest bonds set that figure, which says little of a loosely held atom. Over all the modes, most of which carry little heat, the phonons' widths are on average 56.8% of their frequencies, and would be 18.6% without four-phonon scattering. Four-phonon collisions make 55% of the scattering of those that carry the heat.", "Half of the heat is carried by phonons below 27 cm⁻¹, and nine tenths below 251, in a spectrum that reaches 1468 and whose widest gap runs from 327 to 685. Half is carried by free paths of over 1.2 nm, in modes that hold 0.46% of the heat capacity. Half is carried by phonons that are faster than 1.5 km/s, and half by those that live longer than 0.84 ps. These medians follow whichever modes still carry the heat, so more scattering can raise them.", "By frequency, in steps of 100 cm⁻¹ from zero, the shares of the heat are 79, 8, 6, 2, 0, 0 and 2%, with 3% above 700. By branch, counted from the lowest at each wavevector, the first 6 carry 21, 31, 14, 2, 1 and 1%, and the other 90 together 31%.", "These are the 8 modes with the largest shares of the heat on this mesh of 175 wavevectors, each with its number of equivalent wavevectors, its frequency, speed and lifetime, and their joint share: branch 2 at q = (0, 0, 1/7), ×2, 13 cm⁻¹, 1.8 km/s, 7.5 ps, 5.8%; branch 3 at q = (0, 0, 1/7), ×2, 20 cm⁻¹, 2.8 km/s, 3.1 ps, 5.6%; branch 1 at q = (0, 0, 1/7), ×2, 13 cm⁻¹, 1.8 km/s, 6.1 ps, 4.7%; branch 2 at q = (0, 1/5, 0), ×2, 13 cm⁻¹, 1.6 km/s, 5.2 ps, 4.0%; branch 3 at q = (1/5, 0, 0), ×2, 29 cm⁻¹, 2.9 km/s, 1.3 ps, 3.2%; branch 2 at q = (0, 1/5, 1/7), ×4, 18 cm⁻¹, 1.6 km/s, 2.6 ps, 3.0%; branch 2 at q = (1/5, 0, 0), ×2, 13 cm⁻¹, 1.6 km/s, 3.2 ps, 2.5%; branch 2 at q = (1/5, 1/5, 1/7), ×8, 21 cm⁻¹, 1.5 km/s, 1.3 ps, 2.4%. The modes nearest Γ also stand for the longer waves that the mesh misses, so their shares, and those of the lowest frequencies, depend on the mesh. The four-phonon rates are sampled at random, so the lifetime and share of a mode that is scattered mostly that way can be far off.", "It would be 17% higher without four-phonon scattering, the same with one isotope of each element, and the same by relaxation times, which treat every collision as resisting the flow. Tunnelling between modes gives 91% of it, or 0.66 W/(m K), which is left out of the shares of the heat above. In grains of 100 nm, whose walls scatter every phonon, it is 0.72 W/(m K), or 99% as much. That includes 0.66 W/(m K) of tunnelling, which was calculated again with the walls' scattering added to the modes' widths. Of the heat in those grains, tunnelling aside, half is carried below 28 cm⁻¹ and nine tenths below 258, and the lowest three branches carry 65%. With tunnelling, the conductivity within such a grain is 0.85 W/(m K) along a, 0.85 along b and 0.48 along c. Tunnelling isn't calculated again for the mean values without four-phonon scattering and with one isotope of each element, but is held at 0.66 W/(m K).", "By the fitted force constants, the lowest optical mode at Γ is 41 cm⁻¹, with 96% of its kinetic energy on Pb; and the lowest mode of the waves that double the cell, at q = (0, 1/2, 0), is 29 cm⁻¹, with 87% of its kinetic energy on Pb. Under 40 cm⁻¹ the fit can be off by tens of cm⁻¹, and can hide a weak instability. A mode can be low because its atoms are heavy, so these shares needn't show which atom is held most loosely.", "At 600 K its phonons are strongly damped. Heat then also shifts their frequencies, which is left out, and can change the value by a third or more. The widths and the four-phonon share may be too high, and the conductivity too low, since the crystal has stiff bonds, with phonons up to 1468 cm⁻¹, and where such bonds swing, as in a molecular ion, this method can overstate four-phonon scattering.", "A separate calculation of its harmonic spectrum, by frozen waves, found no imaginary mode at its own wavevectors."]}, "run_times": {"this_property": ["Drawing of randomly displaced supercells: 2 s on 4 vCPUs (AMD EPYC).", "r²SCAN single point, 50 runs: from 14 s (96 atoms, 4 k-points) to 94 s (160 atoms, 2×2×2 k-mesh) on 16 vCPUs, summing to 23 min.", "r²SCAN DFPT permittivity and Born charges with their ground state (32 atoms, 24 k-points, further k-points of its own for the field's response): 19 s on 16 vCPUs (AMD EPYC).", "phono3py and FourPhonon, phonon Boltzmann transport with three-phonon scattering and randomly sampled four-phonon processes, after a fit of force constants to given forces (32 atoms, 175 three-phonon q-points): 6.3 min on 16 vCPUs (AMD EPYC).", "Together these used 7.9 vCPU-hours."]}}